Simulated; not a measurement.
{"formula": "BiHfSbO6", "space_group": "P-31c", "property": "effective masses", "method": {"name": "r²SCAN without spin–orbit coupling or phonons, as the bare bands' conductivity masses, averaged over each edge's carriers at 300 K", "program": "The DFT code and BoltzTraP2 26.3.1", "known_error": "Without spin–orbit coupling, masses in compounds of Tl, Pb, Bi, Po or At can be far off, and in our tests on two lead chalcogenides were about four times the measured ones or more."}, "notes": ["A carrier's mass is the harmonic mean over directions.", "The distance to the next band is the least at one k-point, among the states within 0.1 eV of the edge.", "Spin–orbit coupling on its heavy atoms can change the masses markedly.", "The remaining notes are on the crystal's structure and ground state.", "With spin–orbit coupling a gap in r²SCAN is usually too narrow, so it needn't be nearer the real one than the gap without."], "values": {"electron_mass_mₑ": 0.48, "electron_masses_by_direction_mₑ": {"in the ab plane": 0.41, "along c": 0.75}, "electron_density_of_states_mass_mₑ": 0.49, "effective_density_of_conduction_states_at_300_K_per_cm3": 8.6e+18, "conduction_bottom_at": "Γ", "distance_to_the_next_conduction_band_eV": 0.83, "hole_mass_mₑ": 0.63, "hole_masses_by_direction_mₑ": {"in the ab plane": 0.7, "along c": 0.52}, "hole_density_of_states_mass_mₑ": 0.61, "effective_density_of_valence_states_at_300_K_per_cm3": 1.2e+19, "valence_top_at": "Γ", "distance_to_the_next_valence_band_eV": 1.07}, "structure": {"cell": {"a": 5.406, "c": 9.839}, "sites": [["Bi", "2b", 0, 0, 0], ["Hf", "2c", "1/3", "2/3", 0.25], ["Sb", "2d", "2/3", "1/3", 0.25], ["O", "12i", 0.0133, 0.3714, 0.6392]], "relaxed_in": "r²SCAN", "starting_structure": "a calculated one from the Alexandria database"}, "ground_state": {"method": "r²SCAN", "program": "dft", "energy_above_hull_meV_per_atom": 78, "magnetic_order": "none"}, "notes_on_the_results": {"notes": ["The remaining notes are on the crystal's structure and ground state.", "Without spin–orbit coupling, a wide gap in r²SCAN of an oxide of Bi is typically within about 10% of the measured edge of absorption."]}, "run_times": {"this_property": ["r²SCAN single point with band energies (18 atoms, 48 k-points, bands at 40 k-points): 11 s on 4 vCPUs (AMD EPYC).", "r²SCAN single point with band energies, 4 runs (18 atoms, 48 k-points): from 7 s (bands at 53 k-points) to 21 s (bands at 320 k-points) on 16 vCPUs (AMD EPYC), summing to 55 s.", "BoltzTraP2, band interpolation and Boltzmann transport (18 atoms, 3 bands, 121 irreducible k-points): 4 s on 4 vCPUs (AMD EPYC).", "Together these used 16 vCPU-minutes."]}}